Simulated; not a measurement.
{"formula": "KC2N3", "space_group": "P2_1/c", "property": "spin–orbit splittings at the band edges", "method": {"name": "r²SCAN with spin–orbit coupling", "program": "dft", "known_error": "In our tests on 11 semiconductors with no atom heavier than tellurium, r²SCAN's split-off energies were typically 5% under the measured ones (in Carrier and Wei, arXiv:cond-mat/0403409), while its gaps are usually too narrow, and its spin splittings have had only one test against measurement (Sakano et al., arXiv:1205.3005)."}, "notes": ["The bands, and so the gap, were made self-consistent with spin–orbit coupling, with no atom moved.", "The crystal has an inversion, which with time reversal keeps every level twofold, so no band's spins are split.", "Coordinates of k are in the reciprocal axes of the conventional cell.", "The remaining notes are on the crystal's structure and ground state.", "The gap in r²SCAN is typically 20 to 30% too narrow, by our tests."], "caution": "The crystal's structure or ground state is in some doubt; see the notes after the results.", "values": {"r²SCAN_gap_without_the_coupling_eV": 4.18, "r²SCAN_gap_with_the_coupling_eV": 4.18, "valence_top_at": "Γ", "conduction_bottom_at": "zone-boundary point k = (0.5, 0, 0)", "valence_spin_splitting_meV": 0, "valence_spin_splitting_coefficient_α_eV_Å": 0, "conduction_spin_splitting_meV": 0, "conduction_spin_splitting_coefficient_α_eV_Å": 0}, "structure": {"cell": {"a": 3.743, "b": 11.939, "c": 24.527, "beta": 94.93}, "sites": [["K", "4e", 0.0807, 0.1501, 0.0146], ["K", "4e", 0.1332, 0.5882, 0.0992], ["K", "4e", 0.3879, 0.0008, 0.2442], ["C", "4e", 0.0341, 0.7193, 0.7932], ["C", "4e", 0.2206, 0.2438, 0.2924], ["C", "4e", 0.2364, 0.6405, 0.3507], ["C", "4e", 0.2628, 0.6779, 0.8795], ["C", "4e", 0.4345, 0.0104, 0.9027], ["C", "4e", 0.4647, 0.6288, 0.9669], ["N", "4e", 0.0912, 0.6703, 0.3008], ["N", "4e", 0.1196, 0.182, 0.7557], ["N", "4e", 0.1205, 0.6394, 0.8309], ["N", "4e", 0.2935, 0.529, 0.357], ["N", "4e", 0.3239, 0.7131, 0.392], ["N", "4e", 0.327, 0.1819, 0.3273], ["N", "4e", 0.3458, 0.5979, 0.9183], ["N", "4e", 0.4266, 0.1486, 0.4876], ["N", "4e", 0.4382, 0.5547, 0.5574]], "relaxed_in": "r²SCAN", "starting_structure": "a calculated one from the Materials Project"}, "ground_state": {"method": "r²SCAN", "program": "dft", "energy_above_hull_meV_per_atom": 0, "magnetic_order": "none"}, "notes_on_the_results": {"notes": ["Without the coupling, neither edge is a threefold level that lies clear of the other bands, so no split-off energy is given.", "The remaining notes are on the crystal's structure and ground state.", "Learned potentials relaxed some other structures of this formula and put them higher, and DFT didn't calculate them, so one may still be lower."]}, "run_times": {"this_property": ["r²SCAN+SOC single point with band energies (72 atoms, 10 k-points, with a search for the band edges over many further k-points): 66 s on 16 vCPUs (AMD EPYC)."]}}